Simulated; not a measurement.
{"subject": "Segregation of Ru in place of Si to the (112)[1-10] symmetric tilt boundary of WSi2 (C11b)", "series": ["Guests in place of Si at the (112)[1-10] symmetric tilt boundary of WSi2 (C11b), in which the guest changes", "Ru in place of Si at the grain boundaries of WSi2 (C11b), in which the boundary changes"], "method": "Plane-wave PAW r²SCAN, at a cutoff of 450 eV, with no spin–orbit coupling, zero-point energy or entropy. The periodic cell has 168 sites and one guest for every 0.82 nm² of the boundary, 9.1 Å from its images. Its size is fixed, and its second boundary, whose atoms are held, is 14.1 Å away. The learned potential PET-MAD proposed forms at the boundary from 36 starts. r²SCAN relaxed 5 of those forms, mostly the likeliest to be lowest. The perfect crystal, in a cell of 81 sites, was searched likewise. Throughout, the perfect crystal included, the guest replaces one Si atom. It may prefer another sort of site, which isn't compared here. A guest beside a vacancy wasn't tried, and a large one may lie lower there. Relaxations ran to 0.015 eV/Å, looser than the program's default, on 5 k-points with a Gaussian smearing of 0.25 eV. Each energy is a single point on 24 k-points, at a smearing of 0.15 eV, with a search for lower electronic states, extrapolated to no smearing. In those the program solves a few k-points and interpolates to the rest, which isn't its default, and the search's trials take a coarser mesh. The other cells' meshes are about as dense. The other methods are such single points on r²SCAN's lowest structures, scaled to their own volume of WSi2: PBEsol (360 eV, lengths × 0.9988) and RPBE (360 eV, lengths × 1.011). Neighbours are an element's atoms up to 1.25 times as far as its nearest. A segregation energy is a form's energy less that of the guest's lowest form in the perfect crystal, so a negative one means that the boundary binds it. Whether the guest would dissolve or precipitate isn't tested.", "known_errors": "In our tests on 6 cases in conducting compounds, twice the area moved the lowest segregation energy by 0.03 eV on average (3% of the mean size, and at most 0.05 eV), and the change in the work of separation by 0.02 eV on average (2% of the mean size, and at most 0.03 eV). Harder searches on other potentials found a form over 0.05 eV lower, in the bulk or at the boundary, in 1 of 20 random cases, and on the faces in 1 of 20. The wider cells were of NiAl, RuAl and TiN, the searches were in those, ZrN and TaN, and neither had a silicide or an antisite. In MoSi2 and WSi2 a defect's energy can converge slowly with the cell's size. So a weak binding's sign may differ at a lower coverage. For Si sites at this twin the two cells' errors mostly cancel, so the perfect crystal's usual cell is kept. ", "lab_check": "Too few measurements could be compared to pass or fail our segregation energies in conducting compounds. Against the only one, a loosely measured free energy in NiAl, r²SCAN bound the guest too strongly, by 438% of the measured size.", "clean_boundary": {"method": "r²SCAN", "crystal": "C11b", "disorientation_deg": 60.27, "energy_J_m2": 1.663, "excess_volume_A": 0.39, "work_of_separation_J_m2": 3.43, "roomiest_hole_radius_A": 2.3, "roomiest_hole_radius_in_the_bulk_A": 1.74, "repeat_in_coincidence_cells": 1, "found_by": "A search of 8,055 trials on interatomic potentials, ranked by the learned PET-MAD, varied the grains' slide, the boundary's number of atoms and its repeat, at the crystal's composition. r²SCAN relaxed the lowest candidates, and this is the lowest of those that ended soundly, or the simplest that ties with it. Another form lies within 3% of its energy."}, "in_the_perfect_crystal": [{"form": "in place of Si", "r²SCAN": {"site_without_the_guest": {"neighbours": "9 Si at a mean 2.88 Å and 5 W at a mean 2.61 Å", "Voronoi_volume_A3": 13.4}, "guest_to_neighbours_A": {"W": [2.51, 2.72, 2.72, 2.73, 2.73], "Si": [2.53, 2.53, 2.53, 2.53, 2.67]}, "guest_Voronoi_volume_A3": 13.4, "largest_move_of_the_host_A": 0.07, "guest_Bader_charge_e": -0.52, "guest_Hirshfeld_moment_muB": 0.0}, "PBEsol": {"guest_Hirshfeld_moment_muB": 0.0}, "RPBE": {"guest_Hirshfeld_moment_muB": 0.0}}], "at_the_boundary": [{"form": "off its site, on the plane, with one Si site left empty 1.5 Å away", "such_places_per_nm2": 9.75, "r²SCAN": {"site_without_the_guest": {"neighbours": "4 Si at a mean 2.47 Å and 4 W at a mean 2.62 Å", "Voronoi_volume_A3": 14.0}, "guest_off_that_site_A": 1.52, "guest_to_neighbours_A": {"Si": [2.31, 2.61, 2.61, 2.61, 2.61], "W": [2.62, 2.62, 3.19, 3.19]}, "guest_Voronoi_volume_A3": 15.5, "largest_move_of_the_host_A": 1.7, "guest_Bader_charge_e": -0.58, "guest_Hirshfeld_moment_muB": 0.0, "segregation_energy_eV": -2.4}, "PBEsol": {"guest_Hirshfeld_moment_muB": 0.0}, "RPBE": {"guest_Hirshfeld_moment_muB": 0.0}}, {"form": "in place of Si, 1.3 Å from the plane (the roomiest site)", "such_places_per_nm2": 9.75, "r²SCAN": {"site_without_the_guest": {"neighbours": "5 W at a mean 2.66 Å and 5 Si at a mean 2.65 Å", "Voronoi_volume_A3": 14.6}, "guest_to_neighbours_A": {"Si": [2.48, 2.48, 2.55, 2.59, 2.79], "W": [2.55, 2.72, 2.73, 2.73, 2.92]}, "guest_Voronoi_volume_A3": 14.6, "largest_move_of_the_host_A": 0.2, "guest_Bader_charge_e": -0.64, "guest_Hirshfeld_moment_muB": 0.0, "segregation_energy_eV": -1.07}}, {"form": "in place of Si, 2.8 Å from the plane", "such_places_per_nm2": 9.75, "r²SCAN": {"site_without_the_guest": {"neighbours": "5 W at a mean 2.64 Å and 9 Si at a mean 2.86 Å", "Voronoi_volume_A3": 13.7}, "guest_off_that_site_A": 0.43, "guest_to_neighbours_A": {"Si": [2.43, 2.52, 2.62, 2.62, 2.67, 2.67, 2.98], "W": [2.56, 2.71, 2.71, 2.81, 2.97]}, "guest_Voronoi_volume_A3": 13.7, "largest_move_of_the_host_A": 0.21, "guest_Bader_charge_e": -0.64, "guest_Hirshfeld_moment_muB": 0.4, "segregation_energy_eV": -1.07}}, {"form": "in place of Si, 3.6 Å from the plane (the tightest site)", "such_places_per_nm2": 9.75, "r²SCAN": {"site_without_the_guest": {"neighbours": "5 Si at a mean 2.57 Å and 5 W at a mean 2.60 Å", "Voronoi_volume_A3": 13.0}, "guest_to_neighbours_A": {"Si": [2.35, 2.46, 2.56, 2.56, 2.66], "W": [2.55, 2.65, 2.69, 2.7, 2.79]}, "guest_Voronoi_volume_A3": 13.1, "largest_move_of_the_host_A": 0.09, "guest_Bader_charge_e": -0.6, "guest_Hirshfeld_moment_muB": 0.0, "segregation_energy_eV": -0.34}}], "lowest_form": {"segregation_energy_eV": {"r²SCAN": -2.4, "PBEsol": -2.21, "RPBE": -2.08}, "agreement": "The methods agree on the sign. In r²SCAN, PBEsol and RPBE the boundary binds the guest. They span 0.32 eV, or 13% of the largest."}, "cohesion": {"method": "The cell is parted at the weakest cut that was found for the clean boundary (others may be as weak) by 13 Å of vacuum, with a dipole correction, and relaxed. The change in the work of separation is the guest's energy on the faces less that in its lowest form at the boundary (Rice and Wang's measure), so a positive one strengthens it and a negative one embrittles it. This is ideal brittle parting, with no plasticity, and it matters only as far as the guest gathers there. r²SCAN relaxed 2 of the potential's forms on the faces.", "lab_check": "Too few measurements could be compared to pass or fail our changes to cohesion in conducting compounds. r²SCAN had the right sign for 0 of 2 guests that mechanical tests find to strengthen NiAl's boundaries, or for 2 of 2 with the guest left where the cut finds it. No other compound was checked.", "with_the_guest_in_its_lowest_form_on_or_just_under_either_face": {"form": "in place of Si, 0.8 Å beneath the outermost plane of a face that ends in Si, though open to the vacuum", "r²SCAN": {"site_without_the_guest": {"neighbours": "4 Si at a mean 2.50 Å and 4 W at a mean 2.62 Å", "Voronoi_volume_A3": 15.7}, "guest_off_that_site_A": 0.97, "guest_to_neighbours_A": {"Si": [2.41, 2.41, 2.57, 2.57], "W": [2.55, 2.95, 2.95]}, "largest_move_of_the_host_A": 0.27, "guest_Bader_charge_e": -0.57, "guest_Hirshfeld_moment_muB": 0.0, "change_in_work_function_eV": 0.05, "segregation_energy_eV": -2.42}, "PBEsol": {"guest_Hirshfeld_moment_muB": 0.0}, "RPBE": {"guest_Hirshfeld_moment_muB": 0.0}, "change_in_work_of_separation_eV_per_guest": {"r²SCAN": -0.02, "PBEsol": 0.02, "RPBE": -0.03}, "at_this_coverage": {"r²SCAN": {"J_m2": 0.0, "percent_of_the_clean_work": -0.1}}, "agreement": "In r²SCAN, PBEsol and RPBE the value is within 0.05 eV of zero."}, "with_the_guest_left_where_that_cut_finds_it": "the same form"}, "structure": {"about": "The lowest form at the boundary, relaxed in r²SCAN, in Å, from the guest outwards. The boundary is normal to z.", "cell": [[9.084, 0.0, 0.0], [4.542, 9.029, 0.0], [0.0, 0.0, 28.266]], "atoms": "Ru 0.00 0.00 0.00; Si 0.00 -2.31 0.00; Si -2.20 0.18 1.39; Si -2.20 0.18 -1.39; Si 2.20 0.18 1.39; Si 2.20 0.18 -1.39; W 0.00 1.35 -2.25; W 0.00 1.35 2.25; W -2.40 -2.10 0.00; W 2.40 -2.10 0.00; W -2.22 2.42 0.00; W 2.22 2.42 0.00; Si 0.00 -0.98 3.43; Si 0.00 -0.98 -3.43; Si 0.00 3.50 1.13; Si 0.00 3.50 -1.12; W 0.00 -3.31 -2.23; W 0.00 -3.31 2.23; Si -2.25 -2.10 -2.74; Si -2.25 -2.10 2.75; Si 2.25 -2.10 2.75; Si 2.25 -2.10 -2.75; Si -2.27 2.41 -2.78; Si -2.27 2.41 2.78; Si 2.27 2.41 -2.78; Si 2.27 2.41 2.78; W -2.26 0.15 -4.10; W -2.26 0.15 4.10; W 2.27 0.15 -4.10; W 2.27 0.15 4.10; Si -4.54 -1.01 1.14; Si -4.54 -1.01 -1.14; Si 0.00 1.27 -4.79; Si 0.00 1.27 4.79; Si 0.00 3.52 -3.57; Si 0.00 3.52 3.57; Si -2.30 -4.31 -1.36; Si -2.30 -4.31 1.36; Si 2.30 -4.31 1.36; Si 2.30 -4.31 -1.36; W 4.54 1.27 2.24; W 4.54 1.27 -2.24; Si 0.00 -3.24 -4.79; Si 0.00 -3.24 4.79; Si 4.54 3.44 -1.12; Si 4.54 3.44 1.12; Si -4.54 -1.00 -3.56; Si -4.54 -1.00 3.56; W -4.54 -3.23 -2.20; W -4.54 -3.23 2.20; W 0.00 -0.99 -6.08; W 0.00 -0.99 6.08; Si -2.26 -2.10 -5.41; Si -2.26 -2.10 5.41; Si 2.27 -2.10 -5.41; Si 2.27 -2.10 5.41; Si -2.27 2.42 -5.43; Si -2.27 2.42 5.43; Si 2.28 2.42 -5.43; Si 2.28 2.42 5.43; W -2.27 -4.36 -4.11; W -2.27 -4.36 4.11; W 2.27 -4.36 -4.11; W 2.27 -4.36 4.11; Si 4.54 1.27 -4.76; Si 4.54 1.27 4.76; Si 4.54 3.54 -3.54; Si 4.54 3.54 3.54; W 0.00 3.53 -6.12; W 0.00 3.53 6.12; Si -2.27 0.13 -6.72; Si -2.27 0.13 6.72; Si 2.27 0.13 -6.72; Si 2.27 0.13 6.72; Si -4.54 -3.25 -4.76; Si -4.54 -3.25 4.76; Si 0.00 1.28 -7.42; Si 0.00 1.28 7.42; W -4.54 -0.99 -6.11; W -4.54 -0.99 6.11; Si 0.00 -3.24 -7.42; Si 0.00 -3.24 7.42; Si -2.27 -4.37 -6.72; Si -2.27 -4.37 6.72; Si 2.27 -4.37 -6.72; Si 2.27 -4.37 6.72; W 4.54 3.52 -6.11; W 4.54 3.52 6.11; W -2.27 -2.12 -8.03; W -2.27 -2.12 8.03; W 2.27 -2.12 -8.03; W 2.27 -2.12 8.03; W -2.27 2.39 -8.03; W -2.27 2.39 8.03; W 2.27 2.39 -8.03; W 2.27 2.39 8.03; Si 0.00 -1.00 -8.70; Si 0.00 -1.00 8.70; Si 4.54 1.27 -7.42; Si 4.54 1.27 7.42; Si -4.54 -3.24 -7.41; Si -4.54 -3.24 7.41; Si 0.00 3.51 -8.71; Si 0.00 3.51 8.71; Si -2.27 0.14 -9.37; Si -2.27 0.14 9.37; Si 2.27 0.14 -9.37; Si 2.27 0.14 9.37; Si -4.54 -1.00 -8.71; Si -4.54 -1.00 8.71; W 0.00 1.26 -10.04; W 0.00 1.26 10.04; Si 4.54 3.51 -8.71; Si 4.54 3.51 8.71; W 0.00 -3.26 -10.03; W 0.00 -3.26 10.04; Si -2.27 -4.38 -9.37; Si -2.27 -4.38 9.38; Si 2.27 -4.38 -9.37; Si 2.27 -4.38 9.38; Si -2.27 -2.12 -10.57; Si -2.27 -2.12 10.58; Si 2.27 -2.12 -10.57; Si 2.27 -2.12 10.58; Si -2.27 2.39 -10.58; Si -2.27 2.39 10.58; Si 2.27 2.39 -10.58; Si 2.27 2.39 10.58; W 4.54 1.26 -10.04; W 4.54 1.26 10.04; Si 0.00 -1.01 11.37; Si 0.00 -1.01 -11.37; W -4.54 -3.26 -10.04; W -4.54 -3.26 10.04; Si 0.00 3.51 -11.37; Si 0.00 3.51 11.37; W -2.27 0.13 -11.92; W -2.27 0.13 11.92; W 2.27 0.13 -11.92; W 2.27 0.13 11.92; Si -4.54 -1.01 11.37; Si -4.54 -1.01 -11.37; Si 4.54 3.51 -11.37; Si 4.54 3.51 11.37; Si 0.00 1.17 -12.79; Si 0.00 1.17 12.79; W -2.27 -4.39 -11.92; W -2.27 -4.39 11.92; W 2.27 -4.39 -11.92; W 2.27 -4.39 11.92; Si 0.00 -3.35 -12.79; Si 0.00 -3.35 12.79; Si -2.27 -2.07 -13.01; Si 2.27 -2.07 -13.01; Si -2.27 -2.07 13.01; Si 2.27 -2.07 13.01; Si -2.27 2.44 -13.01; Si 2.27 2.44 -13.01; Si -2.27 2.44 13.01; Si 2.27 2.44 13.01; Si 4.54 1.17 -12.79; Si 4.54 1.17 12.79; Si -4.54 -3.35 -12.79; Si -4.54 -3.35 12.79; W 0.00 -1.05 -14.13; W 0.00 3.47 -14.13; W -4.54 -1.05 -14.13; W 4.54 3.47 -14.13"}, "run_times": ["relaxations with the learned potential PET-MAD, which propose the guest's sites, 3 runs (81 to 168 atoms): 49 to 363 s each on 16 vCPUs (AMD EPYC, Intel Xeon).", "r²SCAN relaxation, 14 runs (81 to 168 atoms): 51 to 1,653 s each on 8 vCPUs (AMD EPYC, Intel Xeon).", "r²SCAN single point, with a search for lower electronic states, in the DFT code, 2 runs (81 atoms): 245 to 402 s each on 8 vCPUs (AMD EPYC, Intel Xeon).", "PBEsol stresses of the perfect crystal, for its lattice, in the DFT code (3 atoms): 22 s on 16 vCPUs (AMD EPYC).", "PBEsol single point, with a search for lower electronic states, in the DFT code, 2 runs (81 atoms): 119 to 329 s each on 8 vCPUs (AMD EPYC, Intel Xeon).", "RPBE stresses of the perfect crystal, for its lattice, in the DFT code (3 atoms): 25 s on 16 vCPUs (AMD EPYC).", "RPBE single point, with a search for lower electronic states, in the DFT code, 2 runs (81 atoms): 116 to 166 s each on 8 vCPUs (AMD EPYC).", "r²SCAN single point, with a search for lower electronic states, in the DFT code, 4 runs (168 atoms): 640 to 2,109 s each on 16 vCPUs (Intel Xeon, Intel Xeon 6975P-C).", "r²SCAN single point, with a search for lower electronic states, in the DFT code, in which at least one calculation stopped for want of memory, 2 runs (168 atoms): 517 to 784 s each on 16 vCPUs (AMD EPYC, Intel Xeon).", "r²SCAN single point, with a search for lower electronic states, in the DFT code, 2 runs (168 atoms): 66 to 84 s each on one H100.", "PBEsol single point, with a search for lower electronic states, in the DFT code, 2 runs (168 atoms): 23 to 28 s each on one H100.", "PBEsol single point, with a search for lower electronic states, in the DFT code, 2 runs (168 atoms): 372 to 522 s each on 16 vCPUs (Intel Xeon).", "RPBE single point, with a search for lower electronic states, in the DFT code, 2 runs (168 atoms): 23 to 29 s each on one H100.", "RPBE single point, with a search for lower electronic states, in the DFT code, 2 runs (168 atoms): 386 to 546 s each on 16 vCPUs (Intel Xeon).", "r²SCAN single point, with a search for lower electronic states, in the DFT code (168 atoms): 636 s on 32 vCPUs (Intel Xeon)."]}